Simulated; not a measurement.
{"formula": "AgAuSe", "space_group": "Cc", "property": "Mössbauer parameters", "of": {"nucleus": "197Au"}, "method": {"name": "r²SCAN+rVV10", "program": "dft", "known_error": "Those of linear gold(I) were 11 to 38% too small, and those of square-planar gold(III) up to 1.9 mm/s off, most of all where the measured one is near zero."}, "notes": ["Spin–orbit coupling is left out, which can move the gradients at and beside Au. In our tests it moved some heavy elements' by next to nothing, and Bi's in Bi₂Se₃ by over half.", "The line was fitted to shifts from −1.47 to +2.45 mm/s, so one outside that range may be further off.", "The remaining notes are on the crystal's structure and ground state.", "r²SCAN+rVV10 puts Cu's and Ag's filled d levels too high, so such a compound's gap is typically 0.6 to 1.1 eV too narrow, and can close."], "structure": {"cell": {"a": 8.427, "b": 5.039, "c": 7.043, "beta": 97.39}, "sites": [["Ag", "4a", 0, 0.2031, 0], ["Au", "4a", 0.198, 0.4975, 0.285], ["Se", "4a", 0.2122, 0.1683, 0.5394]], "relaxed_in": "r²SCAN+rVV10", "starting_structure": "a calculated one from the Alexandria database"}, "values": {"sites": {"Au": {"isomer_shift_mm_per_s": null, "quadrupole_splitting_mm_per_s": -4.4, "Vzz_1e21_V_per_m2": -41.3, "asymmetry": 0.14, "Vzz_axis": "towards a neighbouring Se"}}}, "ground_state": {"method": "r²SCAN+rVV10", "program": "dft", "energy_above_hull_meV_per_atom": 78, "magnetic_order": "none"}, "notes_on_the_results": {"notes": ["The parameters are for atoms at rest. Velocities are for the γ ray of 77.3 keV. The splitting has the sign of eQVzz, for the ground level's tabulated quadrupole moment Q of +547 mb (Stone, IAEA, INDC(NDS)-0833, 2021).", "At Au the isomer shift comes out as +2.56 mm/s.", "By Löwdin's projections in the DFT code, Au's d orbitals hold 9.70 electrons, and dxy + dx²−y² − (dxz + dyz)/2 − dz² is +0.22, with z along the axis of Vzz. These counts move charge from anions to cations, so they compare only between sites with like neighbours, and to about 0.03 electron. A positive imbalance makes Vzz more positive, but uneven p orbitals, which aren't counted, often outweigh it.", "The isomer shift is against a source in Pt, from the density at the nucleus by a straight line that is fitted to the measured shifts of 12 sites. It misses those by nearly a fifth of their range, so the shift isn't given as a value.", "The remaining notes are on the crystal's structure and ground state.", "Another structure of this formula, one from Alexandria in space group C2/m, lies 57 meV per atom below the crystal."]}, "run_times": {"this_property": ["r²SCAN+rVV10 single point with electric field gradients (6 atoms, 288 k-points): 45 s on 4 vCPUs (Intel Xeon).", "r²SCAN+rVV10 single point (6 atoms, 288 k-points): 34 s on 4 vCPUs (AMD EPYC).", "Together these used 5.3 vCPU-minutes."]}}